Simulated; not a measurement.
{"formula": "Ca3As2", "space_group": "R-3c", "property": "relaxed structure and formation energy", "method": {"name": "r²SCAN+rVV10", "program": "dft"}, "notes": ["A learned potential took the relaxation's first steps, and DFT finished it. No distortion of lower symmetry was looked for, except any that an order of spins or orbitals brings, so the crystal may be unstable against one.", "The hull is built from a list of measured and predicted phases of these elements, in the same method. Most of those were relaxed by a learned potential and then loosely by DFT, which in a few left the potential's cell as it was.", "The formation energy is relative to fcc Ca and grey As.", "The gap in r²SCAN+rVV10 is typically 20 to 30% too narrow, by our tests."], "values": {"formation_energy_eV_per_atom": -1.32, "energy_above_hull_meV_per_atom": 62, "cohesive_energy_eV_per_atom": 3.87, "band_gap_eV": 1.69, "gap_is_direct": true, "least_direct_gap_eV": 1.69, "density_g_per_cm3": 2.92, "volume_Å3_per_atom": 30.74, "magnetic_order": "none", "dimensions_of_bonding": 3, "is_polar": false, "nearest_neighbours_Å": {"Ca–As": 2.89}, "neighbours": {"Ca": "4 As (2 at 2.89 and 2 at 2.98 Å) [CaAs₄, with angles of 87, 97, 115 and 132°]", "As": "6 Ca (3 at 2.89 and 3 at 2.98 Å)"}, "shortest_distances_of_other_pairs_Å": {"Ca–Ca": 3.75}, "lowest_mixture_of_other_formulas": [{"formula": "Ca5As3", "space_group": "P6_3/mcm", "share_of_atoms": 0.533, "formation_energy_eV_per_atom": -1.325, "structure_is_from": "the Materials Project"}, {"formula": "Ca4As3", "space_group": "Pbam", "share_of_atoms": 0.467, "formation_energy_eV_per_atom": -1.383, "structure_is_from": "the Materials Project"}], "energy_above_that_mixture_meV_per_atom": 32}, "measured": ["Measured on Ca3As2 (phase not stated): density 3.031 g/cm³ (298 K)."], "structure": {"cell": {"a": 7.448, "c": 19.195}, "sites": [["Ca", "18e", 0.2906, 0, 0.25], ["As", "12c", 0, 0, 0.1429]], "relaxed_in": "r²SCAN+rVV10", "before_relaxation": {"source": "a calculated one, made by putting other elements into a structure from the Materials Project or the Crystallography Open Database and relaxing it with the learned potential PET-OMat", "space_group": "R-3c", "cell": {"a": 7.517, "c": 19.322}, "sites": [["Ca", "18e", 0.2899, 0, 0.25], ["As", "12c", 0, 0, 0.1428]]}}, "notes_on_the_results": {"notes": ["Through its 4 As, Ca shares edges with 4 Ca, and corners with 12 Ca (Ca–As–Ca 90 to 159°).", "The crystal lies 62 meV per atom above another structure of this formula, one from our own calculations in space group Pnma. That structure has a formation energy of −1.382 eV per atom and 26.6 Å³ per atom, and is listed with 20 atoms in its primitive cell. On its own mesh of k-points, that structure's gap is 1.4 eV in r²SCAN+rVV10.", "No moments survive from a start with parallel spins.", "The band gap is direct, at Γ."], "on_the_method": {"known_error": "On compounds with a large volume per atom in our tests, it missed measured formation enthalpies by 0.06 eV per atom and volumes by 1.7% on average. Its competing phases and elements may have used any of our builds. Put on one zero, their energies agreed within 0.13 meV per atom in nine of ten, but about one magnetic run in fifty ended in another state."}}, "run_times": {"relaxation_and_ground_state": ["r²SCAN+rVV10 single point, 2 runs (10 atoms): 13 s (3×3×3 k-mesh, spin-polarised) and 13 s (5×5×5 k-mesh) on 4 vCPUs (AMD EPYC).", "r²SCAN+rVV10 relaxation (10 atoms, 3×3×3 k-mesh, 4 steps): 11 s on 4 vCPUs (AMD EPYC).", "r²SCAN+rVV10 single point with band energies, 2 runs (10 atoms, 3×3×3 k-mesh): 8 s (bands at 4 k-points) and 15 s (bands at 32 k-points) on 4 vCPUs (AMD EPYC).", "Together these used 4.0 vCPU-minutes."]}}